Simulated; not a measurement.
{"fragment": "SiH4", "formula": "SiH4", "face": "ZrSi₂(021)", "about": "Part of a network of reactions for the thermal atomic layer deposition of ZrSi2 on itself. The slab was cut from the crystal at rev-vdW-DF2's lattice (a = 3.698, b = 14.789, c = 3.674 Å), and is 8.9 Å thick, with its lowest 56% of atoms held and Si outermost. In rev-vdW-DF2 it had the lowest surface energy, by only 2.8%, of 36 endings of 9 low-index faces that aren't polar, each in its smallest cell, at chemical potentials midway between those of the film's equilibria with its two neighbouring solids. In rev-vdW-DF2's tests of this slab with Cl, CO and an adatom, a finer k-mesh than the energies' moved an energy of adsorption by up to 0.02 eV (1.3%), a wider cell (where the site was the same) by 0.03 eV (2.3%), and more held layers by 0.10 eV (7.1%), where the percentages are of those energies' mean size. By rev-vdW-DF2's static energies this ending would take up more Si even at the film's Si-poor limit, so a lone fragment here binds to a face that would probably be partly covered.", "method": "Plane-wave PAW DFT. rev-vdW-DF2 made the structures and vibrations, from starts that learned potentials proposed, and r²SCAN+rVV10, optB88-vdW and RPBE are single points on those structures. optB88-vdW is close kin to rev-vdW-DF2, so their agreement shows little, and RPBE has no dispersion, so it binds large fragments too weakly. A star marks what is adsorbed. Each fragment is alone in its cell on a clean face, where a film that grows is crowded and rough. Energies are electronic, with no zero-point energy unless they say so. The slab is Zr18Si36, with its lowest 30 atoms held, in a cell of 0.92 nm² by 25 Å, with a dipole correction. Its k-mesh is 2×2 shifted for structures and 3×3 for energies, which are extrapolated from a Gaussian smearing of 0.2 eV. Each energy had a search for lower electronic states. rev-vdW-DF2's also tested for a magnet, and the other methods have spin only where it found one. Free molecules and solids were relaxed in rev-vdW-DF2 too, in cells and meshes of their own, and each method has one cutoff for them and the slab. Atoms count as bonded within 1.22 times the sum of their covalent radii plus 0.1 Å, and hollows of different stacking aren't told apart. Wavenumbers are with the slab held still, so by the reduced mass the stretch of a bond to one of its atoms is too low, by up to about half where that atom is much the lighter.", "search": "The learned potential PET-MAD relaxed 32 starts, which were made by bringing the free molecule down onto the face, so a form that lies behind a barrier isn't among them. It then tried 16 changes to the lowest. Another learned potential relaxed 96 more starts. DFT relaxed 5 of the proposed structures.", "known_errors": ["Against 9 binding energies of H, O and small molecules on Ru, Rh and Ir, derived from measurements, the mean absolute error was 0.33 eV (29% of the mean size) in rev-vdW-DF2, 0.49 (43%) in r²SCAN+rVV10, 0.33 (29%) in optB88-vdW and 0.29 (25%) in RPBE. In rev-vdW-DF2, all of them were too strong. RPBE's error is mostly that of NH₃ and two alkanes, which it binds too weakly or not at all. In rev-vdW-DF2, 7 differences between them of over 0.2 eV (0.61 on average) were 25% off, and 100% had the right sign. So rev-vdW-DF2 missed our pass mark (0.2 eV and 25%, with differences under 50% off and 85% right in sign). Trends between faces are barely tested. No measured case had a halogen, a precursor or a large ligand, or was on Mo or a compound.", "A random 75 early fragments were searched again, about three times as hard and from another seed. In rev-vdW-DF2 that found a state over 0.1 eV lower (3% of a mean formation energy) in 6 of them, by at most 0.8 eV. The larger ones among them had had about 50 to 65 starts on PET-MAD, where later ones have 112."], "adsorption_energy_eV": {"reaction": "SiH4(g) → SiH4*", "rev-vdW-DF2": -0.35, "r²SCAN+rVV10": -0.35, "optB88-vdW": -0.36, "RPBE": 0.14, "range": "0.50 eV, 167% of their mean size (0.01 eV without RPBE)", "signs": "differ, but only by RPBE's"}, "desorption": {"about": "Whole, by detailed balance with an ideal gas, assuming that every collision sticks with no barrier, on 15 sites a nm². It may react sooner. The adsorbate's atoms vibrate harmonically on a rigid slab, with imaginary modes and those under 50 cm⁻¹ raised to that, which understates the entropy of what is loosely bound.", "°C": [200, 300, 400], "rev-vdW-DF2_zero_point_change_on_adsorbing_eV": 0.04, "free_energy_of_adsorption_at_10_Pa_eV": {"rev-vdW-DF2": [0.7, 0.91, 1.11], "r²SCAN+rVV10": [0.7, 0.91, 1.11], "optB88-vdW": [0.69, 0.89, 1.1]}, "log10_rate_constant_per_s": {"rev-vdW-DF2": [11.6, 12.1, 12.4], "r²SCAN+rVV10": [11.6, 12.1, 12.4], "optB88-vdW": [11.5, 12.0, 12.3], "range": [0.1, 0.1, 0.1]}, "unbound_at_this_structure_or_too_weakly_bound_for_a_rate_in": ["RPBE"]}, "in_rev-vdW-DF2": {"bonded": "Si to 1 Zr; H to 1 Zr", "bonds_to_the_slab_Å": {"Si1–Zr(s)": [3.36], "H2–Zr(s)": [2.13]}, "own_bonds_Å": {"Si1–H2": 1.53, "Si1–H3": 1.5, "Si1–H4": 1.48, "Si1–H5": 1.49}, "bader_charge_e": -0.06, "bader_charges_e": {"Si1": 2.59, "H2": -0.7, "H3": -0.64, "H4": -0.66, "H5": -0.65}, "work_function_eV": {"clean": 4.95, "with_it": 4.62}, "d_band_centre_of_the_bonded_atoms_when_clean_eV": 1.31, "largest_move_of_a_slab_atom_Å": 0.1, "wavenumbers_cm-1": "44 72 107 197 273 422 745 816 877 912 989 1983 2131 2183 2199", "poses_and_their_eV_above_it_on_the_structures_mesh": [["Si to 1 Zr; H to 1 Zr", 0.0], ["H to 1 Zr", 0.07]], "structure_Å": "Si1 0.00 0.00 2.26; H2 -1.03 0.02 1.13; H3 -0.77 0.71 3.33; H4 1.25 0.74 1.96; H5 0.23 -1.42 2.64; Zr(s) -0.87 0.17 -0.98"}, "run_times": ["a search for a fragment's poses with the learned potential PET-MAD (59 atoms): 126 s on 16 vCPUs (Intel Xeon).", "relaxations with a learned potential, and not DFT (59 atoms): 8 s on one shared H100.", "rev-vdW-DF2 relaxation of a slab, 6 runs (54 to 59 atoms): 18 to 178 s each on 16 vCPUs (AMD EPYC, Intel Xeon).", "rev-vdW-DF2 single point on a slab, with a search for lower electronic states, 4 runs (54 to 59 atoms): 11 to 126 s each on 16 vCPUs (AMD EPYC).", "r²SCAN+rVV10 single point on a slab, with a search for lower electronic states, 2 runs (54 to 59 atoms): 42 to 105 s each on 16 vCPUs (AMD EPYC, Intel Xeon).", "optB88-vdW single point on a slab, with a search for lower electronic states, 2 runs (54 to 59 atoms): 33 to 50 s each on 16 vCPUs (AMD EPYC, Intel Xeon).", "RPBE single point on a slab, with a search for lower electronic states, 2 runs (54 to 59 atoms): 16 to 68 s each on 16 vCPUs (AMD EPYC, Intel Xeon).", "rev-vdW-DF2 force constants of an adsorbate by finite differences in the DFT code (59 atoms): 252 s on 16 vCPUs (Intel Xeon)."]}